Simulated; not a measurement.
{"material": "Ni2NbAl", "space_group": "Fm-3m (225)", "method": "Plane-wave PAW DFT in our DFT code, on a perfect, fully ordered crystal, which may really be disordered, or stable only at another pressure or temperature. The main method, r²SCAN, relaxed it at 0 K within its space group, and searched its primitive cell for a lower electronic or magnetic state. Its Fermi surface is in r²SCAN, PBEsol, LAK (the meta-GGA of Lebeda, Aschebrock and Kümmel), HSE06 and r²SCAN with spin–orbit coupling, all from that structure and any moments, with no further search. Spin–orbit coupling is left out unless it's named. The interpolated bands were cut into sheets at a row of energies, for a thermal mean at 295 K, and Chambers's formula was summed over the electrons' semiclassical orbits on them, without magnetic breakdown. Except in any section on phonons, the scattering isn't calculated. Every state is assumed to have either the same mean free path λ or the same relaxation time, whose size then cancels from the weak-field Hall coefficient.", "definitions": "The Hall tensor R is that of E = (R B) × J, and is negative for electrons. Its mean is a third of its trace. The Hall density is 1/|eR|, from that mean, and counts the carriers only for a single round pocket. ρλ is the resistivity times an equal path, and its mean is that of the mean conductivity. The Hall mobility is the size of the mean R over the mean resistivity, so in an anisotropic metal it mixes directions. It's left out where the anisotropy is extreme, or puts it above the mobility for every choice of axes. The ballistic conductance is per area of the named plane. x lies along a, y in the plane of a and b, and z at right angles to both.", "tests": "Our tests, as shares of a Hall tensor's largest component (or of 0.5e-10 m³/C, if that is more), for assumed scattering: in the main method, finer meshes and sheets moved about 4,000 metals' tensors at 0 K by a median 0.3%, about one in 100 by over 10%, and the worst by 56%. Our own sum over the triangles stands in for the orbits where the usual sheets failed, where ρλ differs over tenfold between directions, or where the tensors at 0 and 295 K lie very far apart. In PBEsol, VASP with BoltzTraP2 repeated 131 cells of up to 8 atoms within a median 2.5% for equal paths and 5% for equal times, though a tenth were over about 20% off, and the worst 73%. The finer settings moved the mean transverse magnetoresistance at 100 T nm by a median 0.3% of itself and up to 20%, where it's over 0.001%. HSE06's k-mesh is twice as coarse as the others', and neither it nor the phonons' meshes were tested.", "lab_check": "Our Hall coefficients missed their lab check, which was fixed beforehand for equal paths. In 15 nonmagnetic compounds at room temperature, two of them silicides and none an aluminide, the main method's differed from the measured ones by a median 59%, with one sign wrong, and 5 of 14 elements' signs were wrong too. For equal times the compounds' differed by 57%, with no sign wrong. With the phonons' own scattering they differed by 39%, with no sign wrong, in the 14 that gave a value. Most of the measurements are of films or were read off figures, and three doubtful ones were left out. Other studies of three of our worst misses, which we looked for only afterwards, differ from those used by up to tenfold and lie nearer to ours, so these figures may overstate our errors up to twofold.", "series": ["Crystals in Fm-3m with 1 Nb, 2 Ni and 1 X in the primitive cell: Hall coefficients", "Crystals in Fm-3m with 1 Al, 2 Ni and 1 X in the primitive cell: Hall coefficients"], "doubts": ["Some of these results are doubtful; see the notes after them."], "with_the_phonons'_scattering": {"method": "The linearised Boltzmann equation was solved at 295 K, at each functional's own 0 K lattice and without spin–orbit coupling, with harmonic phonons and their couplings from density-functional perturbation theory. It leaves out thermal expansion, anharmonicity, defects and all other scattering. The mean free path is ρλ over the resistivity, averaged over three axes.", "no_result": {"r²SCAN": "Its harmonic phonons have imaginary modes, of up to 6.1i meV, beside which the scattering has no converged value.", "PBEsol": "Its harmonic phonons have imaginary modes, of up to 6.6i meV, beside which the scattering has no converged value.", "RPBE": "Its harmonic phonons have imaginary modes, of up to 5.1i meV, beside which the scattering has no converged value."}}, "Hall_coefficient_at_295_K_for_assumed_scattering_1e-10_m3_C": {"r²SCAN": {"equal_mean_free_paths": 3.01, "equal_relaxation_times": 1.43}, "PBEsol": {"equal_mean_free_paths": 2.97, "equal_relaxation_times": 1.47}, "LAK": {"equal_mean_free_paths": 3.04, "equal_relaxation_times": 1.49}, "HSE06": {"equal_mean_free_paths": 3.44, "equal_relaxation_times": 1.93}, "r²SCAN with spin–orbit coupling": {"equal_mean_free_paths": 3.01, "equal_relaxation_times": 1.42}}, "its_mean_for_equal_paths": {"sign": "All 5 methods with a value have it positive, though they share that assumption.", "range_across_methods_1e-10_m3_C": 0.47, "as_percent_of_their_mean_size": 15.0}, "from_that_mean": {"r²SCAN": {"sign": "as of holes", "Hall_density_1e22_per_cm3": 2.08, "Hall_density_per_atom": 0.273, "Hall_mobility_for_each_nm_of_path_cm2_V_s": 2.39}, "PBEsol": {"sign": "as of holes", "Hall_density_1e22_per_cm3": 2.1, "Hall_density_per_atom": 0.276, "Hall_mobility_for_each_nm_of_path_cm2_V_s": 2.34}, "LAK": {"sign": "as of holes", "Hall_density_1e22_per_cm3": 2.06, "Hall_density_per_atom": 0.27, "Hall_mobility_for_each_nm_of_path_cm2_V_s": 2.42}, "HSE06": {"sign": "as of holes", "Hall_density_1e22_per_cm3": 1.81, "Hall_density_per_atom": 0.239, "Hall_mobility_for_each_nm_of_path_cm2_V_s": 2.51}, "r²SCAN with spin–orbit coupling": {"sign": "as of holes", "Hall_density_1e22_per_cm3": 2.07, "Hall_density_per_atom": 0.273, "Hall_mobility_for_each_nm_of_path_cm2_V_s": 2.39}}, "by_band_in_r²SCAN_for_equal_paths": {"about": "The bands near the Fermi level, upwards in energy, but for those with next to no part. Two that a screw axis sticks together on a face of the zone count as one.", "bands": [{"percent_of_the_conductivity": 59.0, "part_of_the_mean_Hall_coefficient_1e-10_m3_C": 5.3}, {"percent_of_the_conductivity": 41.0, "part_of_the_mean_Hall_coefficient_1e-10_m3_C": -2.29}]}, "magnetoresistance": {"about": "The rise of the resistivity in a field, in % and to no finer than 0.001, for equal paths. It depends only on the field times the path. A mean is over fields and currents along x, y and z. These values have no lab check.", "transverse_mean": {"r²SCAN": {"100 T nm": 0.63, "1000 T nm": 36.0}, "PBEsol": {"100 T nm": 0.67, "1000 T nm": 37.0}, "LAK": {"100 T nm": 0.61, "1000 T nm": 35.0}, "HSE06": {"100 T nm": 0.71, "1000 T nm": 39.0}, "r²SCAN with spin–orbit coupling": {"100 T nm": 0.62, "1000 T nm": 36.0}}, "longitudinal_mean": {"r²SCAN": {"100 T nm": 0.27, "1000 T nm": 5.4}, "PBEsol": {"100 T nm": 0.3, "1000 T nm": 6.0}, "LAK": {"100 T nm": 0.26, "1000 T nm": 4.9}, "HSE06": {"100 T nm": 0.29, "1000 T nm": 5.3}, "r²SCAN with spin–orbit coupling": {"100 T nm": 0.25, "1000 T nm": 5.2}}}, "Fermi_surface": {"r²SCAN": {"rho_lambda_1e-16_ohm_m2": 12.6, "mean_speed_1e5_m_s": 3.88, "ballistic_conductance_1e15_S_m2": {"(001)": 0.565, "(110)": 0.595, "(111)": 0.62}}, "PBEsol": {"rho_lambda_1e-16_ohm_m2": 12.7, "mean_speed_1e5_m_s": 3.65, "ballistic_conductance_1e15_S_m2": {"(001)": 0.563, "(110)": 0.591, "(111)": 0.614}}, "LAK": {"rho_lambda_1e-16_ohm_m2": 12.6, "mean_speed_1e5_m_s": 3.85, "ballistic_conductance_1e15_S_m2": {"(001)": 0.565, "(110)": 0.594, "(111)": 0.621}}, "HSE06": {"rho_lambda_1e-16_ohm_m2": 13.7, "mean_speed_1e5_m_s": 5.27, "ballistic_conductance_1e15_S_m2": {"(001)": 0.516, "(110)": 0.546, "(111)": 0.569}}, "r²SCAN with spin–orbit coupling": {"rho_lambda_1e-16_ohm_m2": 12.6, "mean_speed_1e5_m_s": 3.87, "ballistic_conductance_1e15_S_m2": {"(001)": 0.565, "(110)": 0.595, "(111)": 0.62}}}, "at_0_K": {"Hall_coefficient_1e-10_m3_C": {"r²SCAN": {"equal_mean_free_paths": 3.06, "equal_relaxation_times": 1.52}}, "largest_change_of_a_component_with_finer_meshes_and_sheets_in_r²SCAN": {"equal_mean_free_paths": {"1e-10_m3_C": 0.004, "percent_of_the_largest_component": 0.1}, "equal_relaxation_times": {"1e-10_m3_C": 0.0, "percent_of_the_largest_component": 0.0}}}, "copper_calculated_likewise": {"Hall_coefficient_at_295_K_1e-10_m3_C": {"with_the_phonons'_scattering": {"r²SCAN": -0.399, "PBEsol": -0.389, "RPBE": -0.477}, "equal_mean_free_paths": {"r²SCAN": -0.357, "PBEsol": -0.358, "LAK": -0.35, "HSE06": -0.375}, "equal_relaxation_times": {"r²SCAN": -0.452, "PBEsol": -0.453, "LAK": -0.444, "HSE06": -0.472}}, "transverse_magnetoresistance_at_100_T_nm_percent": {"r²SCAN": 0.027, "PBEsol": 0.027, "LAK": 0.027, "HSE06": 0.028}}, "structure_in_r²SCAN": {"conventional_cell": {"lengths_A": [5.9484, 5.9484, 5.9484], "angles_deg": [90.0, 90.0, 90.0]}, "primitive_vectors_A": [[0.0, 2.9742, 2.9742], [2.9742, 0.0, 2.9742], [2.9742, 2.9742, 0.0]], "fractional_sites": [["Al", 0.0, 0.0, 0.0], ["Nb", 0.5, 0.5, 0.5], ["Ni", 0.75, 0.75, 0.75], ["Ni", 0.25, 0.25, 0.25]]}, "notes_on_the_results": {"doubts": ["In HSE06 the program warned of a possible lower state, with a gap or unpaired spins, though true metals can get that warning too. None was searched for.", "Its lattice has imaginary harmonic phonons at 295 K in r²SCAN, PBEsol and RPBE, of up to 6.6i meV. Whether the real crystal keeps this structure wasn't calculated. In PBEsol the program warned that its phonons hadn't converged with their meshes."]}, "run_times": ["r²SCAN relaxation of the crystal, with a search for lower electronic states, in our DFT code (4 atoms): 35 s on 32 vCPUs (AMD EPYC).", "r²SCAN Fermi sheets at 295 K, with their orbits in a magnetic field, in our DFT code (4 atoms): 289 s on 16 vCPUs (Intel Xeon).", "r²SCAN Fermi sheets at 0 K, with their orbits in a magnetic field, in our DFT code, 2 runs (4 atoms): 19 to 22 s each on 16 vCPUs (Intel Xeon).", "PBEsol Fermi sheets at 295 K, with their orbits in a magnetic field, in our DFT code (4 atoms): 85 s on 16 vCPUs (AMD EPYC).", "LAK Fermi sheets at 295 K, with their orbits in a magnetic field, in our DFT code (4 atoms): 86 s on 16 vCPUs (Intel Xeon).", "HSE06 Fermi sheets at 295 K, with their orbits in a magnetic field, in our DFT code (4 atoms): 76 s on 16 vCPUs (Intel Xeon).", "r²SCAN with spin–orbit coupling Fermi sheets at 295 K, with their orbits in a magnetic field, in our DFT code (4 atoms): 70 s on 16 vCPUs (Intel Xeon).", "r²SCAN phonons and their Hall coefficient, in our DFT code (4 atoms): 765 s on 32 vCPUs (Intel Xeon).", "PBEsol relaxation of the crystal, with a search for lower electronic states, in our DFT code (4 atoms): 36 s on 32 vCPUs (AMD EPYC).", "PBEsol phonons and their Hall coefficient, in our DFT code (4 atoms): 552 s on 32 vCPUs (Intel Xeon).", "RPBE relaxation of the crystal, with a search for lower electronic states, in our DFT code (4 atoms): 18 s on 32 vCPUs (AMD EPYC).", "RPBE phonons and their Hall coefficient, in our DFT code (4 atoms): 963 s on 32 vCPUs (Intel Xeon)."]}